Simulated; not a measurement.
{"title": "Electromigration: the electrons' wind on dissolved Sb as it jumps into a vacancy of W", "method": "Plane-wave PAW DFT, at 570 eV with a Fermi–Dirac smearing of 0.1 eV and no spin–orbit coupling, in a cell of 64 sites at the cold lattice. r²SCAN relaxed this named jump's ends, from shaken starts, and its path, by a nudged elastic band of five images, and searched its start and top for lower electronic states. Other routes through the crystal weren't searched here. On a spline through that band, and with no further relaxation, 7 images (half of them by symmetry) gave self-consistent Hamiltonians on 5×5×5 k-points, which the program projected on s, p and d orbitals on 2×2×2. The highest energy is that of a parabola through the top three. The wind is from our own script, and not from that program. It sets each Hamiltonian into the infinite crystal, solves for the scattered waves at the Fermi level (broadened by 0.06 eV) to all orders, fills them as a current would with one relaxation time for all, and sums their work on the atom and its yielding neighbours. Between images it interpolates the Hamiltonians by a cubic, and takes more points of that wherever the force peaks. PBEsol, RPBE and LAK take the same path, scaled to each one's own volume of the crystal, and start from the same spin state. This is a jump in the bulk, whereas atoms in a thin line mostly move along its boundaries and faces. LAK's energies aren't given.", "our tests": "From cells of 64 sites to ones of 108 or 125, r²SCAN's K changed by 1 to 11% for the own atoms of Al, Cu and Mo, by 9 µΩ·cm (over half of a value near zero) for Rh's, and by 40% for Ni in NiAl. From about 100 sites to twice as many, it changed by 7% for that jump and by 4% for one of Al in CuAl2. Twice as many images changed it by 2% or less for Mn in Cu and Nb in Al3Nb, by 3 and 12 µΩ·cm (17% and nearly all, of values near zero) for Ir in IrAl and Rh in RhSi, and by 6 to 48% for Co in Cu, Rh, Ir, W and Co2Si, whose electronic state seems to switch on the way. A band of 11 images changed it by at most 5% in five crooked jumps, and twice the broadening raised Mo's by 11%. On unrelaxed jumps in PBEsol, a rough second route through the program's own linear response gave the force at the top within about 15% in Cu and Al and 35% in Mo. The single relaxation time is untested, and matters most where electrons and holes nearly cancel.", "lab check": "This method missed its lab check. Against 14 firmly measured effective charges times resistivities, nearly all in noble or simple metals, the main method had the wrong sign in 1 (sodium, whose cold cell distorted), and erred by a factor of 1.7 on average, with a wrong sign counted as tenfold. Against 14 less certain ones it had the wrong sign in 4, and the factor was 3.3. In transition metals its sign was wrong in 3 of 4. Most measurements include the direct force, and laboratories differ severalfold. We found none for Ru, Mo, Rh, Ir, W or a compound.", "host": {"formula": "W", "structure": "bcc", "space group": "Im-3m (229)", "a, b and c in r²SCAN, Å": [3.169, 3.169, 3.169]}, "jump": {"sites": "from the W site to another", "length, Å": 2.74, "in units of a, b and c": [0.5, 0.5, 0.5]}, "result": {"about": "K is the current's work over the whole jump, divided by the jump's length, the charge e and the current density. It's negative where the atom is pushed along the electrons' flow, towards the anode, and K over the metal's resistivity is the wind's part of this jump's effective charge Z*. The field's direct force isn't in it. An element's measured Z* combines all the jumps that carry it through the crystal, and a solute's also has the flow of vacancies around it.", "the wind's coefficient K, in µΩ·cm, for a current along the jump": {"r²SCAN": 60, "PBEsol": 61, "RPBE": 61, "LAK": 49}, "K with the Fermi level 0.05 eV lower and higher, in r²SCAN": [58, 62], "direction": "As calculated, with the current along the jump, the wind pushes it against the electrons' flow in each method, and their range is 21% of their mean. K's real sign may be the opposite, since this method often had the wrong sign against the few, uncertain measurements in transition metals.", "the size of its mean force at 10 MA/cm², in r²SCAN, eV/µm": 0.06, "the highest energy over the start, with no current, eV": {"r²SCAN": 0.57, "PBEsol": 0.47, "RPBE": 0.42}, "rates": {"about": "The common logarithm of (kT/h) exp(−E/kT), per second, for this jump once the vacancy is there, with the highest energy as E. The prefactor is assumed, so it may be a power of ten or two off. In our tests, larger cells changed such barriers by up to 7%, or by up to about 2.5 powers of ten at 105 °C.", "105 °C": {"r²SCAN": 5.3, "PBEsol": 6.6, "RPBE": 7.3}, "400 °C": {"r²SCAN": 8.9, "PBEsol": 9.6, "RPBE": 10.0}}}, "along the path, in r²SCAN": {"the atom's progress along the jump at each image, Å": [0.3, 0.65, 1.01, 1.37, 1.73, 2.09, 2.45], "energy at each image, eV": [0.0, 0.16, 0.45, 0.57, 0.45, 0.16, 0.0], "K in each stretch between images, µΩ·cm": [91, 57, 83, 83, 57, 91], "its nearest atoms in r²SCAN, Å": {"at the start": ["3 W at 2.74", "3 W at 2.88", "1 W at 3.00", "2 W at 3.01", "1 W at 3.05"], "at the top": ["2 W at 2.70", "4 W at 2.71"]}, "the whole defect's resistivity, µΩ·cm per at.%": {"by our script, with Ziman's formula, along the jump": {"at the start": 17.6, "at the middle image": 17.7}}}, "series": ["The electrons' wind on dissolved Sb in conductors for wiring", "The electrons' wind on atoms that jump 2.74 Å into a vacancy of W"], "structures, in r²SCAN": {"crystal": {"primitive vectors, Å": [[-1.5845, 1.5845, 1.5845], [1.5845, -1.5845, 1.5845], [1.5845, 1.5845, -1.5845]], "atoms, Å": ["W 0 0 0"], "supercell, in primitive vectors": [[4, 0, 0], [0, 4, 0], [0, 0, 4]]}, "the jump's two sites, Å": [[0.0, 0.0, 0.0], [1.5845, 1.5845, 1.5845]], "the atom and its nearest at the start, from its first site": ["Sb 0.173 0.172 0.172", "W 1.631 1.632 -1.624", "W -1.623 1.632 1.63", "W 1.633 -1.624 1.632", "W -1.596 -1.596 1.604", "W 1.603 -1.597 -1.597", "W -1.598 1.603 -1.597", "W 3.167 0.006 0.008", "W 0.004 3.168 0.005", "W 0.008 0.007 3.168", "W -1.587 -1.587 -1.587", "W -0.003 -3.161 -0.002", "W -0.004 -0.002 -3.161", "W -3.162 -0.003 -0.004", "W 3.155 3.154 0.016", "W 0.016 3.154 3.154", "W 3.156 0.016 3.156"], "the atom and its nearest at the top, from its first site": ["Sb 0.792 0.792 0.792", "W 3.229 -0.037 -0.035", "W -1.645 1.622 1.619", "W 1.62 1.621 -1.646", "W 1.624 -1.645 1.622", "W -0.039 3.229 -0.037", "W -0.035 -0.036 3.231", "W -1.571 -1.571 1.575", "W 3.155 3.156 0.009", "W 0.009 3.156 3.156", "W 1.575 -1.572 -1.571", "W -1.574 1.576 -1.574", "W 3.158 0.009 3.158", "W -3.148 -0.004 -0.005", "W 1.589 4.732 1.588", "W 1.59 1.588 4.732", "W -0.005 -3.148 -0.004", "W -0.005 -0.004 -3.148", "W 4.733 1.588 1.59", "W -1.579 -1.578 -1.578", "W 3.163 3.162 3.163"]}, "run_times": ["r²SCAN relaxation of the perfect crystal (1 atoms): 5 s on 8 vCPUs (AMD EPYC).", "r²SCAN relaxations and nudged elastic band in the DFT code (63 atoms): 13,550 s on 16 vCPUs (Intel Xeon).", "r²SCAN single points along a jump, with their models in local orbitals, in the DFT code (63 atoms): 1,207 s on 16 vCPUs (AMD EPYC 9755).", "PBEsol stresses of the perfect crystal, for its volume, in the DFT code (1 atoms): 7 s on 8 vCPUs (AMD EPYC).", "PBEsol single points along a jump, with their models in local orbitals, in the DFT code (63 atoms): 673 s on 16 vCPUs (Intel Xeon 6975P-C).", "RPBE stresses of the perfect crystal, for its volume, in the DFT code (1 atoms): 7 s on 8 vCPUs (AMD EPYC).", "RPBE single points along a jump, with their models in local orbitals, in the DFT code (63 atoms): 1,071 s on 16 vCPUs (AMD EPYC 9755).", "LAK stresses of the perfect crystal, for its volume, in the DFT code (1 atoms): 7 s on 8 vCPUs (AMD EPYC).", "LAK single points along a jump, with their models in local orbitals, in the DFT code (63 atoms): 513 s on 16 vCPUs (AMD EPYC).", "r²SCAN residual resistivity in the DFT code (63 atoms): 231 s on 16 vCPUs (AMD EPYC 9755)."]}